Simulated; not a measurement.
{"formula": "CsCu3S2", "space_group": "P-3m1", "property": "electric field gradients and quadrupole couplings", "method": {"name": "r²SCAN+rVV10", "program": "dft", "known_error": "In our tests on 74 crystals, 83 quadrupole couplings of various elements lay typically 10% from the measured ones, and within 25% four times in five, though small ones can be far off."}, "notes": ["The gradients are for atoms at rest. Vzz is the tensor's principal value of largest size. A coupling is the size of eQVzz/h, for the isotope's tabulated quadrupole moment Q (Stone, IAEA, INDC(NDS)-0833, 2021).", "The remaining notes are on the crystal's structure and ground state.", "r²SCAN+rVV10 puts Cu's and Ag's filled d levels too high, so such a compound's gap is typically 0.6 to 1.1 eV too narrow, and can close."], "values": {"sites": {"Cs": {"Vzz_1e21_V_per_m2": 1.64, "asymmetry": 0.0, "isotope": "133Cs", "quadrupole_coupling_size_MHz": 0.136, "highest_NQR_line_MHz": 0.029}, "Cu": {"Vzz_1e21_V_per_m2": -8.61, "asymmetry": 0.01, "Vzz_axis": "towards a neighbouring S", "isotope": "63Cu", "quadrupole_coupling_size_MHz": 45.8, "highest_NQR_line_MHz": 22.9}, "S": {"Vzz_1e21_V_per_m2": 2.13, "asymmetry": 0.0, "isotope": "33S", "quadrupole_coupling_size_MHz": 3.58, "highest_NQR_line_MHz": 1.79}}}, "structure": {"cell": {"a": 5.278, "c": 6.517}, "sites": [["Cs", "1a", 0, 0, 0], ["Cu", "3f", 0.5, 0, 0.5], ["S", "2d", "1/3", "2/3", 0.2657]], "relaxed_in": "r²SCAN+rVV10", "starting_structure": "a calculated one from the Materials Project"}, "ground_state": {"method": "r²SCAN+rVV10", "program": "dft", "energy_above_hull_meV_per_atom": 15, "magnetic_order": "none"}, "notes_on_the_results": {"notes": ["Among the atoms of Cu, Vzz lies along 3 different directions.", "By Löwdin's projections, Cu's d orbitals hold 9.77 electrons, and dxy + dx²−y² − (dxz + dyz)/2 − dz² is +0.16, with z along the axis of Vzz. These counts move charge from anions to cations, so they compare only between sites with like neighbours, and to about 0.03 electron. A positive imbalance makes Vzz more positive, but uneven p orbitals, which aren't counted, often outweigh it."]}, "run_times": {"this_property": ["r²SCAN+rVV10 single point with electric field gradients (6 atoms, 288 k-points): 10 s on 4 vCPUs (AMD EPYC).", "r²SCAN+rVV10 single point (6 atoms, 288 k-points): 13 s on 4 vCPUs (AMD EPYC).", "Together these used 92 vCPU-seconds."]}}